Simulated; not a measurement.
{"material": "KTaO₃/SrZr₀.₅Ge₀.₅O₃ on KTaO₃(001)", "family": "junctions of perovskite oxides", "design": {"substrate": "KTaO3", "face": "001", "first": "KTaO3", "second": "SrZr0.5Ge0.5O3"}, "junction": "KTaO₃/SrZr₀.₅Ge₀.₅O₃ on KTaO₃(001)", "structure": "perovskite", "substrate": "KTaO₃", "face": "(001)", "method": {"program": "dft", "version": "0.2.0 for most permittivities and relaxations of superlattices", "settings": "PAW at 520 eV. Each layer is relaxed in r²SCAN as a strained bulk crystal. Its band edges are those of a dielectric-dependent hybrid, which is PBE0 with its share of exact exchange set once to the inverse of the layer's electronic permittivity in r²SCAN. r²SCAN adds the shifts from a finer k-mesh and from spin–orbit coupling. The potentials at the atoms of an r²SCAN superlattice line up the two layers, whose middles are held while the interfaces relax, and the barriers are the mean of its two interfaces'."}, "check_against_measurements": {"summary": "The barrier for holes was compared with five measured junctions (Schafranek et al., 2011; Treske et al., 2015; Baniecki et al., 2017; Kim et al., 2019; Hoffmann et al., 2026), which are too few for a verdict. Two of the five are photoemission values that their authors think 0.3 and 0.4 eV too small, and two more junctions were left out since laboratories disagree. Its mean error was 0.58 eV in a value, more than the measured values' mean size of 0.34 eV, and 0.43 eV in a change between two junctions, which beats predicting no change (0.73 eV) only through one of the five. Two barriers calculated as 1.1 eV were measured as 0.16 and 0.30 eV, and one calculated as −0.54 eV as 0.15 eV. HSE06, which hadn't been chosen beforehand, did better on the same five, with 0.37 eV in a value and 0.16 eV in a change. The barrier for electrons did worse than predicting no change, with a mean error of 1.2 eV on six junctions, whose values were derived from valence offsets and gaps, or from tunnelling fits that their authors call underestimates (Kim et al., 2017 and 2019; Cho et al., 2021). Alloys and the gaps are unchecked.", "properties": {"barrier for holes": {"bar": "missed, with too few cases, an error in a change of 0.43 eV, against a bar of 0.35 and 0.73 for predicting no change, and an error in a value of 0.58 eV, against a bar of 0.17", "least_change_taken_as_resolved": "0.75 eV"}}, "failed": {"barrier for electrons": "an error in a change of 0.83 eV, against a bar of 0.13 and 0.27 for predicting no change"}}, "warnings": "An alloy is one small ordered cell, the interfaces are undoped, and the atoms don't vibrate. Whether a layer could be grown, or would relax its strain, separate or take another structure, is untested. Each bulk layer keeps a centre of inversion, so a ferroelectric is calculated unpolarised. The superlattice's free planes can polarise. In five junctions with a titanate, barring their moves in the plane changed the r²SCAN line-up by up to 0.05 eV. Relaxed in the DFT code's r²SCAN, eleven alloys' lattice constants lay from 0.1% below to 0.8% above the interpolated ones, so an alloy's strains can be out by that much. Two B cations in equal amounts are in rock-salt order, whose gap may be far from a random alloy's. The layers share an AO plane at one interface and a BO₂ plane at the other, and the barriers are the mean of the two. Those planes leave no charge even where the cations' valences differ, so any electron gas is left out.", "definitions": "The barrier for electrons is the second layer's conduction edge less the first's, and that for holes is the first's valence edge less the second's. Of the four methods, the last is the result, and the only one that the check against measurements speaks of. The substrate only sets the lattice in the plane. Strain is positive under tension, against a lattice that in an alloy is interpolated linearly between calculated ones.", "barriers_from_the_first_layer_into_the_second_eV": {"r²SCAN": {"electrons": 2.416, "holes": -0.221}, "HSE06": {"electrons": 2.502, "holes": -0.154}, "dielectric-dependent hybrid": {"electrons": 2.61, "holes": 0.08}, "that hybrid with spin–orbit coupling": {"electrons": 2.757, "holes": 0.079}}, "calculated_alignment": "between straddling and staggered, as one barrier is under 0.1 eV", "layers": [{"material": "KTaO₃", "is_an_ordered_model_of_an_alloy": false, "strains_along_the_cell_vectors_in_the_plane_percent": [0.0, 0.0], "principal_strains_in_the_plane_percent": [0.0, 0.0], "strain_along_the_growth_percent": -0.0, "mean_bonds_A": {"Ta–O": 1.995}, "mean_B_O_B_angles_degrees": {"in the plane": 180.0, "across the plane": 180.0}, "electronic_permittivity_r2scan": 4.91, "share_of_exact_exchange": 0.204, "orbitals_of_the_edges_r2scan": {"valence": {"O 2p": 1.0}, "conduction": {"Ta 5d": 1.0}}, "gap_eV": {"r²SCAN": 2.626, "HSE06": 3.579, "dielectric-dependent hybrid": 3.922, "that hybrid with spin–orbit coupling": 3.775}, "structure_before_relaxing_A": {"symbols": ["O", "O", "O", "O", "O", "O", "O", "O", "O", "O", "O", "O", "Ta", "Ta", "Ta", "Ta", "K", "K", "K", "K"], "cell": [[5.643, 0.0, 0.0], [0.0, 5.643, 0.0], [0.0, 0.0, 7.98]], "positions": [[1.269675, 1.551825, -0.19951], [4.091175, 1.269675, 0.19951], [1.551825, 4.373325, -0.19951], [4.373325, 4.091175, 0.19951], [0.282136, 0.0, 1.995], [2.539364, 2.8215, 1.995], [1.269675, 1.551825, 4.18951], [4.091175, 1.269675, 3.79049], [1.551825, 4.373325, 4.18951], [4.373325, 4.091175, 3.79049], [-0.282136, 0.0, 5.985], [3.103636, 2.8215, 5.985], [0.0, 0.0, 0.0], [2.8215, 2.8215, 0.0], [0.0, 0.0, 3.99], [2.8215, 2.8215, 3.99], [2.8215, 0.0, 1.995], [0.0, 2.8215, 1.995], [2.8215, 0.0, 5.985], [0.0, 2.8215, 5.985]]}, "structure_after_relaxing_A": {"symbols": ["O", "O", "O", "O", "O", "O", "O", "O", "O", "O", "O", "O", "Ta", "Ta", "Ta", "Ta", "K", "K", "K", "K"], "cell": [[5.643, 0.0, 0.0], [0.0, 5.643, 0.0], [0.0, 0.0, 7.979833]], "positions": [[1.410542, 1.410984, 7.979311], [4.232042, 1.410516, 0.000522], [1.410958, 4.232484, 7.979311], [4.232458, 4.232016, 0.000522], [0.000791, -5.2e-05, 1.994958], [2.820709, 2.821448, 1.994958], [1.410542, 1.410984, 3.990439], [4.232042, 1.410516, 3.989395], [1.410958, 4.232484, 3.990439], [4.232458, 4.232016, 3.989395], [5.642209, 5.2e-05, 5.984875], [2.822291, 2.821552, 5.984875], [0.0, -0.0, 0.0], [2.8215, 2.8215, 0.0], [0.0, -0.0, 3.989917], [2.8215, 2.8215, 3.989917], [2.821659, -0.000217, 1.994958], [-0.000159, 2.821283, 1.994958], [2.821341, 0.000217, 5.984875], [0.000159, 2.821717, 5.984875]]}}, {"material": "SrZr₀.₅Ge₀.₅O₃", "is_an_ordered_model_of_an_alloy": true, "strains_along_the_cell_vectors_in_the_plane_percent": [0.86, 0.86], "principal_strains_in_the_plane_percent": [0.86, 0.86], "strain_along_the_growth_percent": -0.55, "mean_bonds_A": {"Zr–O": 2.081, "Ge–O": 1.905}, "mean_B_O_B_angles_degrees": {"in the plane": 171.6, "across the plane": 168.1}, "electronic_permittivity_r2scan": 4.11, "share_of_exact_exchange": 0.243, "orbitals_of_the_edges_r2scan": {"valence": {"O 2p": 0.998}, "conduction": {"O 2s": 0.153, "O 2p": 0.114, "Zr 5s": 0.015, "Zr 4d": 0.422, "Ge 4s": 0.294}}, "gap_eV": {"r²SCAN": 4.821, "HSE06": 5.927, "dielectric-dependent hybrid": 6.612, "that hybrid with spin–orbit coupling": 6.611}, "structure_before_relaxing_A": {"symbols": ["O", "O", "O", "O", "O", "O", "O", "O", "O", "O", "O", "O", "Zr", "Ge", "Ge", "Zr", "Sr", "Sr", "Sr", "Sr"], "cell": [[5.643, 0.0, 0.0], [0.0, 5.643, 0.0], [0.0, 0.0, 7.872546]], "positions": [[1.269675, 1.551825, -0.196802], [4.091175, 1.269675, 0.196802], [1.551825, 4.373325, -0.196802], [4.373325, 4.091175, 0.196802], [0.282167, 0.0, 1.968136], [2.539333, 2.8215, 1.968136], [1.269675, 1.551825, 4.133075], [4.091175, 1.269675, 3.739471], [1.551825, 4.373325, 4.133075], [4.373325, 4.091175, 3.739471], [-0.282167, 0.0, 5.904409], [3.103667, 2.8215, 5.904409], [0.0, 0.0, 0.0], [2.8215, 2.8215, 0.0], [0.0, 0.0, 3.936273], [2.8215, 2.8215, 3.936273], [2.8215, 0.0, 1.968136], [0.0, 2.8215, 1.968136], [2.8215, 0.0, 5.904409], [0.0, 2.8215, 5.904409]]}, "structure_after_relaxing_A": {"symbols": ["O", "O", "O", "O", "O", "O", "O", "O", "O", "O", "O", "O", "Zr", "Ge", "Ge", "Zr", "Sr", "Sr", "Sr", "Sr"], "cell": [[5.643, 0.0, 0.0], [0.0, 5.643, 0.0], [-0.000757, 0.0, 7.869499]], "positions": [[1.47274, 1.470195, 7.72419], [4.169792, 1.470491, 0.14549], [1.472451, 4.172509, 7.724009], [4.169504, 4.172805, 0.14531], [0.205143, 0.00014, 2.05912], [2.615979, 2.82164, 1.875629], [1.347914, 1.351009, 4.08024], [4.294618, 1.351305, 3.78944], [1.347626, 4.291695, 4.080059], [4.294329, 4.291991, 3.78926], [5.437101, -0.00014, 5.810379], [3.026264, 2.82136, 5.99387], [-0.0, 0.0, -0.0], [2.8215, 2.8215, -0.0], [-0.000378, -0.0, 3.93475], [2.821122, 2.8215, 3.93475], [2.825802, 0.000201, 1.965893], [-0.004681, 2.821701, 1.968857], [2.816441, -0.000201, 5.903606], [0.003924, 2.821299, 5.900643]]}}], "superlattice": {"thicknesses_A": {"KTaO₃": 21.9, "SrZr₀.₅Ge₀.₅O₃": 25.6}, "atoms_held": [1, 3, 6, 8, 11, 14, 17, 20, 23, 26, 29, 31, 34, 36, 39, 42, 45, 48, 51, 53, 56, 59, 63, 66, 70, 73, 76, 79, 82, 85, 89, 92, 95, 98, 102, 105, 108, 111, 115, 118], "structure_before_relaxing_A": {"symbols": ["O", "O", "O", "O", "O", "O", "O", "O", "O", "O", "O", "O", "O", "O", "O", "O", "O", "O", "O", "O", "O", "O", "O", "O", "O", "O", "O", "O", "O", "O", "O", "O", "O", "Ta", "Ta", "Ta", "Ta", "Ta", "Ta", "Ta", "Ta", "Ta", "Ta", "Ta", "K", "K", "K", "K", "K", "K", "K", "K", "K", "K", "K", "O", "O", "O", "O", "O", "O", "O", "O", "O", "O", "O", "O", "O", "O", "O", "O", "O", "O", "O", "O", "O", "O", "O", "O", "O", "O", "O", "O", "O", "O", "O", "O", "O", "O", "O", "O", "O", "O", "O", "Zr", "Zr", "Zr", "Ge", "Ge", "Ge", "Ge", "Ge", "Ge", "Ge", "Zr", "Zr", "Zr", "Sr", "Sr", "Sr", "Sr", "Sr", "Sr", "Sr", "Sr", "Sr", "Sr", "Sr", "Sr", "Sr"], "cell": [[5.643, 0.0, 0.0], [0.0, 5.643, 0.0], [-0.00246, 0.0, 47.520413]], "positions": [[1.408082, 1.410984, 47.51989], [1.410542, 1.410984, 7.979311], [1.410542, 1.410984, 15.959144], [4.232042, 1.410516, 7.980355], [4.232042, 1.410516, 15.960188], [1.408498, 4.232484, 47.51989], [1.410958, 4.232484, 7.979311], [1.410958, 4.232484, 15.959144], [4.232458, 4.232016, 7.980355], [4.232458, 4.232016, 15.960188], [0.000791, 5.642948, 1.994958], [0.000791, 5.642948, 9.974791], [0.000791, 5.642948, 17.954624], [2.820709, 2.821448, 1.994958], [2.820709, 2.821448, 9.974791], [2.820709, 2.821448, 17.954624], [1.410542, 1.410984, 3.990439], [1.410542, 1.410984, 11.970272], [1.410542, 1.410984, 19.950105], [4.232042, 1.410516, 3.989395], [4.232042, 1.410516, 11.969228], [4.232042, 1.410516, 19.949061], [1.410958, 4.232484, 3.990439], [1.410958, 4.232484, 11.970272], [1.410958, 4.232484, 19.950105], [4.232458, 4.232016, 3.989395], [4.232458, 4.232016, 11.969228], [4.232458, 4.232016, 19.949061], [5.642209, 5.2e-05, 5.984875], [5.642209, 5.2e-05, 13.964708], [2.822291, 2.821552, 5.984875], [2.822291, 2.821552, 13.964708], [2.822291, 2.821552, 21.944541], [-0.0, -0.0, -0.0], [-0.0, -0.0, 7.979833], [-0.0, -0.0, 15.959666], [2.8215, 2.8215, 7.979833], [2.8215, 2.8215, 15.959666], [-0.0, -0.0, 3.989917], [-0.0, -0.0, 11.96975], [-0.0, -0.0, 19.949583], [2.8215, 2.8215, 3.989917], [2.8215, 2.8215, 11.96975], [2.8215, 2.8215, 19.949583], [2.821659, 5.642783, 1.994958], [2.821659, 5.642783, 9.974791], [2.821659, 5.642783, 17.954624], [5.642841, 2.821283, 1.994958], [-0.000159, 2.821283, 9.974791], [-0.000159, 2.821283, 17.954624], [2.821341, 0.000217, 5.984875], [2.821341, 0.000217, 13.964708], [0.000159, 2.821717, 5.984875], [0.000159, 2.821717, 13.964708], [0.000159, 2.821717, 21.944541], [1.473308, 1.470195, 23.766606], [1.472551, 1.470195, 31.636105], [1.471794, 1.470195, 39.505604], [4.169603, 1.470491, 24.057405], [4.168846, 1.470491, 31.926904], [4.168089, 1.470491, 39.796403], [4.169792, 1.470491, 0.14549], [1.473019, 4.172509, 23.766425], [1.472262, 4.172509, 31.635924], [1.471505, 4.172509, 39.505423], [4.169315, 4.172805, 24.057225], [4.168558, 4.172805, 31.926724], [4.167801, 4.172805, 39.796223], [4.169504, 4.172805, 0.14531], [0.204954, 0.00014, 25.971035], [0.204197, 0.00014, 33.840534], [0.20344, 0.00014, 41.710033], [2.61579, 2.82164, 25.787544], [2.615033, 2.82164, 33.657043], [2.614276, 2.82164, 41.526542], [1.347725, 1.351009, 27.992155], [1.346968, 1.351009, 35.861654], [1.346211, 1.351009, 43.731153], [4.294429, 1.351305, 27.701355], [4.293672, 1.351305, 35.570854], [4.292915, 1.351305, 43.440353], [1.347437, 4.291695, 27.991974], [1.34668, 4.291695, 35.861473], [1.345923, 4.291695, 43.730972], [4.29414, 4.291991, 27.701175], [4.293383, 4.291991, 35.570674], [4.292626, 4.291991, 43.440173], [5.437669, 5.64286, 21.852795], [5.436912, 5.64286, 29.722294], [5.436155, 5.64286, 37.591793], [5.435398, 5.64286, 45.461292], [3.026075, 2.82136, 29.905785], [3.025318, 2.82136, 37.775284], [3.024561, 2.82136, 45.644783], [-0.000189, -0.0, 23.911915], [-0.000946, -0.0, 31.781414], [-0.001703, -0.0, 39.650913], [2.821311, 2.8215, 23.911915], [2.820554, 2.8215, 31.781414], [2.819797, 2.8215, 39.650913], [2.8215, 2.8215, -0.0], [-0.000567, -0.0, 27.846665], [-0.001324, -0.0, 35.716164], [-0.002081, -0.0, 43.585663], [2.820933, 2.8215, 27.846665], [2.820176, 2.8215, 35.716164], [2.819419, 2.8215, 43.585663], [2.825613, 0.000201, 25.877808], [2.824856, 0.000201, 33.747307], [2.824099, 0.000201, 41.616806], [5.63813, 2.821701, 25.880772], [5.637373, 2.821701, 33.750271], [5.636616, 2.821701, 41.61977], [2.817009, 5.642799, 21.946022], [2.816252, 5.642799, 29.815521], [2.815495, 5.642799, 37.68502], [2.814738, 5.642799, 45.554519], [0.003735, 2.821299, 29.812558], [0.002978, 2.821299, 37.682057], [0.002221, 2.821299, 45.551556]]}, "structure_after_relaxing_A": {"symbols": ["O", "O", "O", "O", "O", "O", "O", "O", "O", "O", "O", "O", "O", "O", "O", "O", "O", "O", "O", "O", "O", "O", "O", "O", "O", "O", "O", "O", "O", "O", "O", "O", "O", "Ta", "Ta", "Ta", "Ta", "Ta", "Ta", "Ta", "Ta", "Ta", "Ta", "Ta", "K", "K", "K", "K", "K", "K", "K", "K", "K", "K", "K", "O", "O", "O", "O", "O", "O", "O", "O", "O", "O", "O", "O", "O", "O", "O", "O", "O", "O", "O", "O", "O", "O", "O", "O", "O", "O", "O", "O", "O", "O", "O", "O", "O", "O", "O", "O", "O", "O", "O", "Zr", "Zr", "Zr", "Ge", "Ge", "Ge", "Ge", "Ge", "Ge", "Ge", "Zr", "Zr", "Zr", "Sr", "Sr", "Sr", "Sr", "Sr", "Sr", "Sr", "Sr", "Sr", "Sr", "Sr", "Sr", "Sr"], "cell": [[5.643, 0.0, 0.0], [0.0, 5.643, 0.0], [-0.00246, 0.0, 47.520413]], "positions": [[1.418658, 1.4218, 47.447529], [1.410542, 1.410984, 7.979311], [1.409502, 1.410789, 15.953396], [4.232042, 1.410516, 7.980355], [4.23247, 1.410982, 15.962837], [1.419074, 4.221668, 47.447529], [1.410958, 4.232484, 7.979311], [1.409918, 4.232679, 15.953396], [4.232458, 4.232016, 7.980355], [4.232886, 4.23155, 15.962837], [0.017871, 5.642948, 1.994622], [0.000791, 5.642948, 9.974791], [0.012225, 5.642948, 17.937317], [2.801531, 2.821448, 1.941826], [2.820709, 2.821448, 9.974791], [2.802001, 2.821448, 17.958282], [1.408753, 1.409772, 3.980237], [1.410542, 1.410984, 11.970272], [1.430056, 1.390064, 19.99115], [4.232737, 1.409227, 3.96776], [4.232042, 1.410516, 11.969228], [4.211919, 1.395066, 19.933604], [1.409169, 4.233696, 3.980237], [1.410958, 4.232484, 11.970272], [1.430472, 4.253404, 19.99115], [4.233153, 4.233305, 3.96776], [4.232458, 4.232016, 11.969228], [4.212335, 4.247466, 19.933604], [5.639441, 5.2e-05, 5.98358], [5.642209, 5.2e-05, 13.964708], [2.82433, 2.821552, 5.965649], [2.822291, 2.821552, 13.964708], [2.876145, 2.821552, 21.930057], [-0.008011, 0.0, 0.042413], [0.0, 0.0, 7.979833], [0.000518, -0.0, 15.94246], [2.8215, 2.8215, 7.979833], [2.819791, 2.8215, 15.966516], [0.000931, 0.0, 3.998019], [0.0, 0.0, 11.96975], [0.011003, -0.0, 19.920625], [2.820389, 2.8215, 3.937811], [2.8215, 2.8215, 11.96975], [2.84037, 2.8215, 19.980494], [2.818393, 5.642783, 1.964073], [2.821659, 5.642783, 9.974791], [2.824018, 5.642783, 17.932477], [5.646024, 2.821283, 1.964065], [-0.000159, 2.821283, 9.974791], [0.002821, 2.821283, 17.945776], [2.82176, 0.000217, 5.97066], [2.821341, 0.000217, 13.964708], [-0.000287, 2.821717, 5.970635], [0.000159, 2.821717, 13.964708], [0.00724, 2.821717, 21.991876], [1.509097, 1.445063, 23.858168], [1.472551, 1.470195, 31.636105], [1.475861, 1.471425, 39.542561], [4.149581, 1.457411, 24.000098], [4.168846, 1.470491, 31.926904], [4.17111, 1.47156, 39.800058], [4.219932, 1.423124, -0.008182], [1.508808, 4.197641, 23.857987], [1.472262, 4.172509, 31.635924], [1.475572, 4.171279, 39.54238], [4.149293, 4.185885, 23.999918], [4.168558, 4.172805, 31.926724], [4.170822, 4.171736, 39.799878], [4.219644, 4.220172, -0.008362], [0.149124, 0.00014, 25.984421], [0.204197, 0.00014, 33.840534], [0.145695, 0.00014, 41.737344], [2.683764, 2.82164, 25.802753], [2.615033, 2.82164, 33.657043], [2.661868, 2.82164, 41.565582], [1.3476, 1.349399, 27.977492], [1.346968, 1.351009, 35.861654], [1.3479, 1.346883, 43.722286], [4.296143, 1.351604, 27.734793], [4.293672, 1.351305, 35.570854], [4.298487, 1.347577, 43.555245], [1.347312, 4.293305, 27.977311], [1.34668, 4.291695, 35.861473], [1.347612, 4.295821, 43.722105], [4.295854, 4.291692, 27.734613], [4.293383, 4.291991, 35.570674], [4.298198, 4.295719, 43.555065], [5.557838, 5.64286, 21.855119], [5.453966, 5.64286, 29.730608], [5.436155, 5.64286, 37.591793], [5.552234, 5.64286, 45.551663], [3.018349, 2.82136, 29.912419], [3.025318, 2.82136, 37.775284], [2.888644, 2.82136, 45.712238], [0.018409, 0.0, 23.941259], [-0.000946, 0.0, 31.781414], [-0.004894, 0.0, 39.663939], [2.816305, 2.8215, 23.923242], [2.820554, 2.8215, 31.781414], [2.827929, 2.8215, 39.66655], [2.832497, 2.8215, 0.065697], [-0.005276, 0.0, 27.859964], [-0.001324, 0.0, 35.716164], [0.009004, 0.0, 43.628055], [2.826644, 2.8215, 27.853339], [2.820176, 2.8215, 35.716164], [2.812599, 2.8215, 43.636088], [2.823195, 0.000201, 25.88418], [2.824856, 0.000201, 33.747307], [2.824284, 0.000201, 41.653716], [5.640352, 2.821701, 25.866445], [5.637373, 2.821701, 33.750271], [5.640486, 2.821701, 41.656147], [2.843721, 5.642799, 22.038521], [2.816262, 5.642799, 29.813817], [2.815495, 5.642799, 37.68502], [2.822703, 5.642799, 45.635282], [0.002834, 2.821299, 29.808278], [0.002978, 2.821299, 37.682057], [0.000433, 2.821299, 45.634868]]}}, "run_times": ["r²SCAN relaxation of a strained layer in the DFT code, 4 runs (20 atoms): 20 to 104 s each on 16 vCPUs (AMD EPYC, Intel Xeon).", "r²SCAN bands and permittivity of a strained layer in the DFT code, 2 runs (20 atoms): 50 to 99 s each on 16 vCPUs (AMD EPYC).", "r²SCAN, HSE06, dielectric-dependent hybrid and spin–orbit levels of a strained layer in the DFT code, 2 runs (20 atoms): 105 to 126 s each on 16 vCPUs (AMD EPYC, Intel Xeon).", "r²SCAN relaxation of the superlattice (120 atoms): 270 s on 16 vCPUs (Intel Xeon)."]}